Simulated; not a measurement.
{"formula": "Cs3Mn3V4O16", "space_group": "P-1", "property": "relaxed structure and formation energy", "method": {"name": "r²SCAN+U (U = 1.7 eV on Mn and 1 eV on V)", "program": "dft", "known_error": "On oxides and halides with a U in our tests, it missed measured formation enthalpies by 0.03 eV per atom and volumes by 1% on average. Its competing phases and elements may have used any of our builds. Put on one zero, their energies agreed within 0.13 meV per atom in nine of ten, but about one magnetic run in fifty ended in another state."}, "notes": ["A learned potential took the relaxation's first steps, and DFT finished it. No distortion of lower symmetry was looked for, except any that an order of spins or orbitals brings, so the crystal may be unstable against one.", "The hull is built from a list of measured and predicted phases of these elements, in the same method. Most of those were relaxed by a learned potential and then loosely by DFT, which in a few left the potential's cell as it was.", "The energies of the metals with a U, and of O₂, F₂ and Cl₂, each have a shift that is fitted to measured formation enthalpies.", "A label such as Cs1 counts that element's sites, in the structure's order.", "The formation energy is relative to bcc Cs, Mn's fitted energy, V's fitted energy and O₂'s fitted energy.", "Our list of phases has no other structure of this formula, so none was compared.", "In our tests on oxides, the gap in r²SCAN with a U missed measured ones by 0.5 eV on average, and was about as often too wide as too narrow.", "r²SCAN+U can choose the wrong magnetic order, or give one to a crystal that really has none."], "caution": "Some of these results are doubtful; see the notes after them.", "structure": {"cell": {"a": 5.208, "b": 7.494, "c": 11.545, "alpha": 77.85, "beta": 89.85, "gamma": 82.47}, "sites": [["Cs", "1a", 0, 0, 0], ["Cs", "2i", 0.1223, 0.261, 0.4829], ["Mn", "1e", 0.5, 0.5, 0], ["Mn", "2i", 0.0095, 0.4399, 0.1314], ["V", "2i", 0.4708, 0.8669, 0.7676], ["V", "2i", 0.4747, 0.328, 0.7631], ["O", "2i", 0.1714, 0.4536, 0.746], ["O", "2i", 0.1958, 0.3876, 0.9922], ["O", "2i", 0.2132, 0.2359, 0.2332], ["O", "2i", 0.3041, 0.7292, 0.8705], ["O", "2i", 0.3408, 0.6049, 0.1304], ["O", "2i", 0.3453, 0.8942, 0.6347], ["O", "2i", 0.3839, 0.6389, 0.3634], ["O", "2i", 0.4533, 0.0858, 0.8115]], "relaxed_in": "r²SCAN+U (U = 1.7 eV on Mn and 1 eV on V)", "before_relaxation": {"source": "a measured one from the Crystallography Open Database", "space_group": "P-1", "cell": {"a": 5.195, "b": 7.502, "c": 11.437, "alpha": 77.7, "beta": 89.72, "gamma": 82.62}, "sites": [["Cs", "1a", 0, 0, 0], ["Cs", "2i", 0.1131, 0.2606, 0.4857], ["Mn", "1e", 0.5, 0.5, 0], ["Mn", "2i", 0.0109, 0.4414, 0.1321], ["V", "2i", 0.4734, 0.8665, 0.7664], ["V", "2i", 0.4748, 0.3282, 0.7616], ["O", "2i", 0.1698, 0.4529, 0.7422], ["O", "2i", 0.1926, 0.3861, 0.9924], ["O", "2i", 0.2071, 0.2371, 0.2354], ["O", "2i", 0.3038, 0.727, 0.8712], ["O", "2i", 0.3386, 0.6038, 0.1322], ["O", "2i", 0.3478, 0.895, 0.6324], ["O", "2i", 0.3898, 0.6394, 0.3667], ["O", "2i", 0.4535, 0.0841, 0.8117]]}}, "values": {"formation_energy_eV_per_atom": -2.327, "energy_above_hull_meV_per_atom": 0, "band_gap_eV": 1.06, "gap_is_direct": true, "least_direct_gap_eV": 1.06, "density_g_per_cm3": 3.89, "volume_Å3_per_atom": 16.79, "magnetic_order": "ferromagnetic", "kind_of_order_is_decided_in_this_method": false, "net_moment_μB_per_formula_unit": 12.0, "dimensions_of_bonding": 3, "is_polar": false, "nearest_neighbours_Å": {"V–O": 1.62, "Mn–O": 1.9, "Cs–O": 2.96}, "neighbours": {"Cs1": "12 O at 3.05 to 3.76 Å [2 more O at 4.19 Å]", "Cs2": "9 O at 2.96 to 3.65 Å [1 more O at 4.05 Å]", "Mn1": "6 O (2 at 1.90, 2 at 1.97 and 2 at 2.17 Å) [MnO₆ octahedron, uneven bonds, angles 86 to 94°]", "Mn2": "6 O (4 at 1.92 to 1.96 and 2 at 2.20 to 2.25 Å) [MnO₆ octahedron, uneven bonds, angles 79 to 99°]", "V1 and V2": "4 O at 1.62 to 1.81 Å [VO₄ tetrahedron, uneven bonds]", "O1": "1 V at 1.72 Å, 1 Mn at 1.95 Å (V–O–Mn 125°) and 2 Cs at 3.27 and 3.65 Å", "O2": "3 Mn (1 at 1.90, 1 at 1.93 and 1 at 1.96 Å) and 1 Cs at 3.19 Å", "O3": "1 V at 1.72 Å, 1 Mn at 1.92 Å (V–O–Mn 134°) and 2 Cs at 2.96 and 3.76 Å", "O4": "1 V at 1.72 Å, 2 Mn at 2.17 and 2.20 Å and 1 Cs at 3.05 Å", "O5": "1 V at 1.75 Å, 2 Mn at 1.97 and 2.25 Å and 1 Cs at 3.31 Å", "O6 and O7": "1 V at 1.62 to 1.63 Å and 3 Cs at 3.02 to 3.38 Å", "O8": "2 V at 1.80 and 1.81 Å (146° apart) and 2 Cs at 3.24 and 3.50 Å"}, "shortest_distances_of_other_pairs_Å": {"Mn–Mn": 2.98, "Mn–V": 3.25, "V–V": 3.45, "Cs–Cs": 3.74, "Cs–V": 3.79, "Cs–Mn": 3.91}, "lowest_mixture_of_other_formulas": [{"formula": "Cs3V5O14", "space_group": "P31m", "share_of_atoms": 0.423, "formation_energy_eV_per_atom": -2.42, "structure_is_by_analogy": true}, {"formula": "Mn2O3", "space_group": "Pbca", "share_of_atoms": 0.288, "formation_energy_eV_per_atom": -2.018, "structure_is_from": "the Materials Project"}, {"formula": "CsVO3", "space_group": "Pbcm", "share_of_atoms": 0.288, "formation_energy_eV_per_atom": -2.439, "structure_is_from": "the Materials Project"}], "energy_above_that_mixture_meV_per_atom": -18}, "measured": ["Measured at an unlisted temperature: a = 5.195 Å, b = 7.502 Å, c = 11.437 Å, α = 77.70°, β = 89.72° and γ = 82.62° (Inorganic Chemistry, 1982; COD 1008179). The relaxed volume is 1.1% larger. In the measured cell, the relaxed fractional coordinates put every atom within 0.06 Å of its measured place.", "Measured: volume 16.60 Å³/atom (diffraction)."], "notes_on_the_results": {"notes": ["Another state ties with parallel spins, which are shown by convention.", "Through its 6 O, Mn1 shares edges with 4 Mn, and corners with 4 V. Through its 6 O, Mn2 shares edges with 3 Mn, and corners with 4 V. Through its 4 O, each V shares corners with 3 Mn and 1 V (V–O–V 146°). That count leaves out Cs.", "The relaxed crystal is itself among the listed phases, one from the Materials Project, and the Materials Project or the COD lists a sample in its space group.", "The magnetic order is undecided, since the lowest states are too close to rank with confidence.", "Occupations of the d shells' natural orbitals, out of 1 for each spin, with U = 1.7 eV on Mn and 1 eV on V: Mn1, majority 0.99 × 3, 0.96, 0.47 and minority 0.25, 0.15, 0.08, 0.07, 0.06; Mn2, majority 0.99 × 3, 0.97, 0.47 and minority 0.24, 0.14, 0.09, 0.06 × 2; V1, majority 0.38, 0.37, 0.33, 0.31, 0.30 and minority 0.37, 0.35, 0.32, 0.28, 0.27; V2, majority 0.38, 0.37, 0.33, 0.30, 0.29 and minority 0.37, 0.35, 0.32, 0.28, 0.27.", "The electrons with a U may settle in several states, and this is the lowest that a search found in this cell.", "The band gap is direct, at the zone-boundary point k = (0.5, 0, −0.5). Both edges of the gap belong to the majority spin. The conduction bands are as low at the zone-boundary point k = (0.5, 0, 0), to within 0.01 eV. Here k is in the reciprocal axes of the conventional cell."]}, "run_times": {"relaxation_and_ground_state": ["The learned potential PET-OMat, first guess at the structure, which DFT may not use (26 atoms): 10 s on 4 vCPUs (Intel Xeon).", "r²SCAN+U single point, 5 runs (26 atoms, spin-polarised): from 18 s (18 k-points, light settings) to 52 s (24 k-points, light settings) on 4 vCPUs (Intel Xeon), summing to 2.7 min.", "r²SCAN+U single point, 26 runs (spin-polarised): from 10 s (26 atoms, 24 k-points, light settings) to 65 s (104 atoms, 8 k-points, light settings) on 16 vCPUs, summing to 10 min.", "r²SCAN+U single point, 2 runs (spin-polarised): 3 s (52 atoms, 12 k-points, light settings) and 4 s (26 atoms, 105 k-points) on one H100 GPU.", "r²SCAN+U search for the lowest filling of the orbitals, 2 runs (26 atoms, 8 k-points, spin-polarised, light settings): 15 to 78 s each on 4 vCPUs.", "r²SCAN+U relaxation (26 atoms, 48 k-points, spin-polarised, 7 steps): 6 s on one H100 GPU.", "r²SCAN+U single point with band energies, 2 runs (26 atoms, 112 k-points, spin-polarised): 58 s (bands at 31 k-points) and 6.2 min (bands at 112 k-points) on 16 vCPUs (Intel Xeon).", "Together these used 4.9 vCPU-hours and 14 s of an H100."]}}